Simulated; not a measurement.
{"formula": "Ti6V7", "space_group": "R-3m", "property": "plasma frequency and Fermi velocity", "method": {"name": "r²SCAN", "program": "The DFT code and BoltzTraP2 26.3.1", "known_error": "In our tests on 28 metals, its plasma frequencies missed the measured ones by 13% in the median and were mostly too high, most of all in the magnets Fe and FeSn, at 1.7 and 2.6 times the measured."}, "notes": ["BoltzTraP2 interpolated the bands from 968 irreducible k-points. The sums over the Fermi surface are at 300 K, without spin–orbit coupling. The plasma frequency is Drude's, unscreened. All electrons are taken to have one mean free path λ, which isn't calculated. Correlations that make electrons heavier are left out."], "structure": {"cell": {"a": 4.922, "c": 28.109}, "sites": [["Ti", "6c", 0, 0, 0.1665], ["Ti", "6c", 0, 0, 0.3512], ["Ti", "6c", 0, 0, 0.4573], ["V", "3a", 0, 0, 0], ["V", "18h", 0.1651, 0.8349, 0.7413]], "relaxed_in": "r²SCAN", "starting_structure": "a calculated one from the Open Quantum Materials Database"}, "values": {"plasma_frequency_eV": 2.32, "rms_fermi_velocity_1e5_m_per_s": 1.38, "resistivity_times_mean_free_path_1e-16_ohm_m2": 13.6, "lowest_plasma_frequency_eV": 1.59, "highest_plasma_frequency_eV": 2.61, "resistivity_times_mean_free_path_along_best_axis_1e-16_ohm_m2": 11.2, "resistivity_times_mean_free_path_along_worst_axis_1e-16_ohm_m2": 23.9}, "ground_state": {"method": "r²SCAN", "program": "dft", "energy_above_hull_meV_per_atom": 121, "magnetic_order": "none"}, "notes_on_the_results": {"notes": ["The plasma frequency is 2.61 eV in the ab plane and 1.59 along c, with a root mean square of 2.32. On their own k-mesh, these sums have 1.64 states per eV and atom at the Fermi level.", "The resistivity times λ is 11.2 × 10⁻¹⁶ Ω m² in the ab plane and 23.9 along c, with a harmonic mean of 13.6."]}, "run_times": {"this_property": ["r²SCAN single point with band energies (13 atoms, 256 k-points, bands at 50 k-points): 29 s on 4 vCPUs (AMD EPYC).", "r²SCAN single point with band energies, 7 runs (13 atoms, 256 k-points): from 13 s (bands at 132 k-points) to 31 s (bands at 320 k-points) on 16 vCPUs (AMD EPYC), summing to 2.5 min.", "BoltzTraP2, band interpolation and Boltzmann transport, 4 runs (13 atoms): from 5 s (13 bands, 50 irreducible k-points) to 12 s (14 bands, 968 irreducible k-points) on 4 vCPUs (AMD EPYC), summing to 29 s.", "Together these used 44 vCPU-minutes."]}}